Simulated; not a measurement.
{"formula": "LiPbLaSe3", "space_group": "P2_1/m", "property": "Bader charges", "method": {"name": "r²SCAN+rVV10, with Bader's analysis of the density", "program": "our DFT code", "known_error": "In our tests on over 100 crystals, our DFT code's and VASP's mean charges of an element differed by 0.01 e in the median, and by about 0.3 e at most, in perchlorates, where our DFT code's match a calculation with all the electrons."}, "notes": ["Sites are numbered by element in the order of the structure's list, and are given only where an element's atoms differ by 0.05 e or more.", "A Bader charge is not an oxidation state: in a salt it's usually smaller, and in an alloy it also counts how the atoms share the space.", "Our own script averages the atoms' charges, and gives any maximum of the density on a bond between two like atoms of a non-metal or metalloid to those atoms.", "The values leave out spin–orbit coupling."], "caution": "The crystal's structure or ground state is in some doubt; see the notes after the results.", "values": {"mean_charges_e": {"Li": 0.87, "Pb": 0.97, "La": 1.84, "Se": -1.23}, "charges_of_unlike_sites_e": {"Se1": -1.22, "Se2": -1.06, "Se3": -1.4}, "mean_basin_volumes_Å3": {"Li": 3.6, "Pb": 25.8, "La": 22.5, "Se": 36.1}}, "structure": {"cell": {"a": 8.867, "b": 4.124, "c": 9.072, "beta": 101.27}, "sites": [["Li", "2e", 0.0924, 0.25, 0.0905], ["Pb", "2e", 0.6565, 0.25, 0.6674], ["La", "2e", 0.1696, 0.25, 0.7232], ["Se", "2e", 0.095, 0.25, 0.3721], ["Se", "2e", 0.5961, 0.25, 0.3363], ["Se", "2e", 0.8018, 0.25, 0.0187]], "relaxed_in": "r²SCAN+rVV10", "starting_structure": "a calculated one from the Alexandria database"}, "ground_state": {"method": "r²SCAN+rVV10", "program": "our DFT code", "energy_above_hull_meV_per_atom": 60, "magnetic_order": "none"}, "notes_on_the_results": {"notes": ["The remaining notes are on the crystal's structure and ground state.", "Spin–orbit coupling narrows the gap in r²SCAN+rVV10 little, if at all. In our tests on such compounds of Pb, Bi or Po, that gap was typically 20 to 30% narrower than HSE06's, which may itself be too wide."]}, "run_times": {"this_property": ["Our DFT code, r²SCAN+rVV10 single point with Bader charges (12 atoms, 120 k-points): 15 s on 16 vCPUs (Intel Xeon)."]}}